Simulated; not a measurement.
{"formula": "CrV2O4", "space_group": "I4_1/a", "property": "relaxed structure and formation energy", "method": {"name": "r²SCAN+U (U = 1 eV on Cr and 1 eV on V)", "program": "dft", "known_error": "On oxides and halides with a U in our tests, it missed measured formation enthalpies by 0.03 eV per atom and volumes by 1% on average. Its competing phases and elements may have used any of our builds. Put on one zero, their energies agreed within 0.13 meV per atom in nine of ten, but about one magnetic run in fifty ended in another state."}, "notes": ["A learned potential took the relaxation's first steps, and DFT finished it. No distortion of lower symmetry was looked for, except any that an order of spins or orbitals brings, so the crystal may be unstable against one.", "The hull is built from a list of measured and predicted phases of these elements, in the same method. Most of those were relaxed by a learned potential and then loosely by DFT, which in a few left the potential's cell as it was.", "The energies of the metals with a U, and of O₂, F₂ and Cl₂, each have a shift that is fitted to measured formation enthalpies.", "The formation energy is relative to Cr's fitted energy, V's fitted energy and O₂'s fitted energy.", "In our tests on oxides, the gap in r²SCAN with a U missed measured ones by 0.5 eV on average, and was about as often too wide as too narrow.", "r²SCAN+U can choose the wrong magnetic order, or give one to a crystal that really has none.", "With a U, an order of the d orbitals can distort a crystal far more than it really does."], "caution": "Some of these results are doubtful; see the notes after them.", "values": {"formation_energy_eV_per_atom": -2.269, "energy_above_hull_meV_per_atom": 94, "band_gap_eV": 0.58, "gap_is_direct": false, "least_direct_gap_eV": 0.73, "density_g_per_cm3": 4.85, "volume_Å3_per_atom": 10.66, "magnetic_order": "ferromagnetic", "kind_of_order_is_decided_in_this_method": true, "net_moment_μB_per_formula_unit": 8.0, "dimensions_of_bonding": 3, "is_polar": false, "nearest_neighbours_Å": {"V–O": 2.0, "Cr–O": 2.03}, "neighbours": {"Cr": "4 O at 2.03 Å [CrO₄, with angles of 99 and 132°]", "V": "6 O (2 at 2.00, 2 at 2.02 and 2 at 2.08 Å) [VO₆ octahedron, angles 79 to 101°]", "O": "3 V (1 at 2.00, 1 at 2.02 and 1 at 2.08 Å) and 1 Cr at 2.03 Å"}, "shortest_distances_of_other_pairs_Å": {"V–V": 2.91, "Cr–V": 3.22, "Cr–Cr": 3.67}, "lowest_mixture_of_other_formulas": [{"formula": "V2O3", "space_group": "C2/c", "share_of_atoms": 0.714, "formation_energy_eV_per_atom": -2.517, "structure_is_from": "the Materials Project"}, {"formula": "Cr2O3", "space_group": "R-3c", "share_of_atoms": 0.238, "formation_energy_eV_per_atom": -2.375, "structure_is_from": "the Materials Project"}, {"formula": "Cr", "share_of_atoms": 0.048}], "energy_above_that_mixture_meV_per_atom": 94}, "structure": {"origin_choice": 2, "cell": {"a": 6.314, "c": 7.484}, "sites": [["Cr", "4a", 0, 0.25, 0.125], ["V", "8d", 0, 0, 0.5], ["O", "16f", 0.0067, 0.044, 0.7653]], "relaxed_in": "r²SCAN+U (U = 1 eV on Cr and 1 eV on V)", "before_relaxation": {"source": "a calculated one from the Open Quantum Materials Database", "space_group": "I4_1/amd", "origin_choice": 2, "cell": {"a": 6.148, "c": 8.293}, "sites": [["Cr", "4a", 0, 0.75, 0.125], ["V", "8d", 0, 0, 0.5], ["O", "16h", 0, 0.0355, 0.2476]]}}, "notes_on_the_results": {"notes": ["The crystal's structure is within 0.1 Å of space group I4_1/amd.", "The crystal's relaxation began in space group I4_1/amd with 14 atoms in the primitive cell, and didn't keep that symmetry.", "Through its 4 O, Cr shares corners with 12 V. Through its 6 O, V shares edges with 6 V, and corners with 6 Cr.", "Without a learned potential's first steps, DFT ends in a similar structure, which isn't clearly lower.", "Another structure of this formula, one built by analogy in space group Imma, lies 62 meV per atom below the crystal. That structure has a formation energy of −2.331 eV per atom and 10.7 Å³ per atom, and is listed with 14 atoms in its primitive cell. On its own mesh of k-points, that structure's gap is 0.8 eV in r²SCAN+U (a full calculation may find another magnetic order, and a gap that differs by about 1 eV).", "The lowest calculated mixture of competing phases rests on the fitted energy of Cr, with which that metal's compounds are usually off by 0.1 eV for each of its atoms, and seldom by over 0.3. Alloys and other metal-rich compounds of Cr are left out in r²SCAN+U, and one of them might lower the mixture.", "Occupations of the d shells' natural orbitals, out of 1 for each spin, with U = 1 eV on Cr and 1 eV on V: Cr, majority 0.98, 0.96 × 3, 0.25 and minority 0.14, 0.07 × 2, 0.05 × 2; V, majority 0.98, 0.92, 0.30, 0.27, 0.22 and minority 0.22, 0.19, 0.09, 0.07, 0.06.", "The electrons with a U may settle in several states, and this is the lowest that a search found in this cell. The orbitals with a U have less symmetry than the starting structure, and the atoms were free to follow.", "The band gap is indirect, from a point near k = (0, 0, 0.31) to a point near k = (0, 0, 0.81). Both edges of the gap belong to the majority spin. The least direct gap within one spin lies at a point near k = (0, 0, 0.67). Here k is in the reciprocal axes of the conventional cell."]}, "run_times": {"relaxation_and_ground_state": ["The learned potential PET-OMat, first guess at the structure, which DFT may not use (14 atoms): 14 s on 4 vCPUs (AMD EPYC).", "r²SCAN+U single point (14 atoms, 75 k-points, spin-polarised): 14 s on 4 vCPUs (Intel Xeon).", "r²SCAN+U single point (14 atoms, 192 k-points, spin-polarised, light settings): 88 s on 16 vCPUs (AMD EPYC).", "r²SCAN+U search for the lowest filling of the orbitals, 6 runs (14 atoms, 16 k-points, spin-polarised, light settings): 10 s to 5.0 min each on 4 vCPUs, summing to 9.7 min.", "r²SCAN+U single point, 36 runs (14 atoms, spin-polarised): from 6 s (45 k-points, light settings) to 50 s (192 k-points, light settings) on 4 vCPUs, summing to 11 min.", "r²SCAN+U single point, 31 runs (spin-polarised): from 9 s (14 atoms, 5×5×5 k-mesh, light settings) to 73 s (14 atoms, 600 k-points) on 16 vCPUs, summing to 12 min.", "r²SCAN+U relaxation, 20 runs (spin-polarised): from 7 s (14 atoms, 5×5×5 k-mesh, 2 steps) to 4.2 min (14 atoms, 7×7×7 k-mesh, 11 steps) on 16 vCPUs, summing to 12 min.", "r²SCAN+U single point with band energies, 2 runs (14 atoms, 288 k-points, spin-polarised): 8 s (bands at 18 k-points) and 16 s (bands at 131 k-points) on 16 vCPUs (AMD EPYC).", "Together these used 8.2 vCPU-hours."]}}